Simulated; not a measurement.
{"formula": "Ca2Sc3Bi4", "space_group": "P2_1/c", "property": "magnetic moments under pressure", "method": {"name": "r²SCAN+rVV10, from cells of slightly less and more volume with the shape and atoms relaxed, at 0 K", "program": "dft", "known_error": "In our tests of r²SCAN on three strongly magnetic metals, the net moment's fall with pressure was within 12% of the measured one in two of them, but three times too small in YFe₂, and in 29 crystals whose d ln m/d ln V was 1 or more, another meta-GGA found no magnetic order in half, and typically differed by a factor of two in the rest."}, "notes": ["The values leave out spin–orbit coupling."], "caution": "The crystal's structure or ground state is in some doubt; see the notes after the results.", "structure": {"cell": {"a": 8.186, "b": 8.126, "c": 8.114, "beta": 113.89}, "sites": [["Ca", "4e", 0.3122, 0.1774, 0.456], ["Sc", "2a", 0, 0, 0], ["Sc", "4e", 0.2492, 0.6462, 0.2551], ["Bi", "4e", 0.0005, 0.6527, 0.8515], ["Bi", "4e", 0.4049, 0.5467, 0.668]], "relaxed_in": "r²SCAN+rVV10", "starting_structure": "a guess, made by putting other elements into another crystal's structure, and relaxing or resizing it with learned potentials"}, "values": {"log_moment_slope_with_log_volume": 0.28, "hydrostatic_bulk_modulus_GPa": 54.7}, "ground_state": {"method": "r²SCAN+rVV10", "program": "dft", "energy_above_hull_meV_per_atom": 0, "magnetic_order": "ferromagnetic"}, "notes_on_the_results": {"notes": ["With 2% less and more volume (steps of 0.02 in ln V), and the shape and atoms relaxed, in the same magnetic order, the pressure changes by +1.14 and −1.05 GPa, which is a bulk modulus of 54.7 GPa. Each 1% of volume changes a by 0.36%, b by 0.33% and c by 0.37%, and the angles too.", "The integral of the spin density's size, which is 0.15 μB per atom, changes by −0.61% when squeezed and by +0.49% when stretched, so d ln m/d ln V is 0.28. The net moment changes by −0.002 and +0.001 μB per formula unit.", "The remaining notes are on the crystal's structure and ground state.", "DFT often gives a metal weak moments that the real one lacks, so this one's may not be real."]}, "run_times": {"this_property": ["r²SCAN+rVV10 relaxation in a fixed cell, 7 runs (18 atoms, 180 k-points, spin-polarised): from 1.9 min (1 step) to 5.4 min (4 steps) on 16 vCPUs, summing to 23 min."]}}